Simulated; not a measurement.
{"formula": "NaBrO3", "space_group": "P2_13", "property": "sound speeds, the Debye temperature, and rough estimates of the thermal conductivity", "method": {"name": "Christoffel's equation for sound, starting from the crystal as relaxed in PBEsol", "program": "dft", "run_in": "PBEsol", "by_quantity": ["Debye temperature, longitudinal speed of sound, transverse speed of sound: PBEsol, from the elastic constants"], "in_general": "The elastic constants, from strained cells in the ground state's own method, give the speeds and the Debye temperature. Cahill's model gives the conductivity of a glass, and Slack's formula a rough one for the crystal, with no scattering calculated and the anharmonicity guessed from Poisson's ratio. In our test on 51 measured crystals, with r²SCAN's elastic constants, Slack's was typically off by a factor of 2.6, either way. The ground state's own program gives the stresses. Our own scripts fit the elastic constants to them, and apply the published formulas."}, "structure": {"cell": {"a": 6.681}, "sites": [["Na", "4a", 0.0779, 0.0779, 0.0779], ["Br", "4a", 0.4037, 0.4037, 0.4037], ["O", "12b", 0.009, 0.2161, 0.403]], "relaxed_in": "PBEsol", "starting_structure": "a measured one from the Crystallography Open Database"}, "values": {"longitudinal_sound_speed_of_a_polycrystal_in_km/s": 3.96, "shear_sound_speed_of_a_polycrystal_in_km/s": 2.3, "Debye_mean_of_the_sound_speeds_in_km/s": 2.55, "highest_sound_speed_in_any_direction_in_km/s": 4.08, "lowest_sound_speed_in_any_direction_in_km/s": 2.2, "acoustic_impedance_of_a_polycrystal_in_MRayl": 13.3, "Debye_temperature_from_the_elastic_constants_in_K": 308, "least_lattice_thermal_conductivity_at_300_K_by_Cahill's_model_in_W/(m_K)": 0.74, "lattice_thermal_conductivity_at_300_K_by_Slack's_formula_in_W/(m_K)": 1.4}, "notes_on_the_results": {"notes": ["Sound, from the elastic constants by the DFT code's PBEsol: in a polycrystal 3.96 km/s lengthwise and 2.30 in shear, from a bulk modulus of 29.1 GPa, a shear modulus of 17.7 GPa and a density of 3.36 g/cm³. Its acoustic impedance is 13.3 MRayl.", "The three waves' speeds in km/s are 4.08, 2.20 and 2.20 along a. Over all directions they range from 2.20 to 4.08.", "Debye temperature: 308 K, from a mean speed of 2.55 km/s, which is over the single crystal's directions and weights the slowest waves most.", "Cahill's model gives 0.74 W/(m K) at 300 K for the conductivity that its lattice would have as a glass, which is roughly the least that it could have.", "Slack's formula gives 1.4 W/(m K) at 300 K, for 20 atoms in the primitive cell and a Grüneisen parameter of 1.49, which is only guessed from Poisson's ratio, 0.25. No scattering of phonons was calculated."]}, "run_times": {"this_calculation": ["PBEsol relaxation in a fixed cell for the elastic constants, 2 runs (20 atoms, 54 k-points): 14 s (6 steps) and 19 s (7 steps) on 16 vCPUs (AMD EPYC).", "PBEsol relaxation in a fixed cell for the elastic constants (20 atoms, 54 k-points, 3 steps): 15 s on 4 vCPUs (AMD EPYC).", "Together these used 9.8 vCPU-minutes."]}}